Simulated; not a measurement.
{"formula": "PdAu6In", "space_group": "P-6m2", "property": "Bader charges", "method": {"name": "r²SCAN, with Bader's analysis of the density", "program": "our DFT code", "known_error": "In our tests on over 100 crystals, our DFT code's and VASP's mean charges of an element differed by 0.01 e in the median, and by about 0.3 e at most, in perchlorates, where our DFT code's match a calculation with all the electrons."}, "notes": ["A Bader charge is not an oxidation state: in a salt it's usually smaller, and in an alloy it also counts how the atoms share the space.", "Our own script averages the atoms' charges, and gives any maximum of the density on a bond between two like atoms of a non-metal or metalloid to those atoms.", "Electrons between the atoms, as in an electride, count as an atom's unless the density has a maximum there.", "The values leave out spin–orbit coupling."], "values": {"mean_charges_e": {"Pd": 0.06, "Au": -0.17, "In": 0.97}, "mean_basin_volumes_Å3": {"Pd": 15.8, "Au": 18.3, "In": 14.7}}, "structure": {"cell": {"a": 5.805, "c": 4.811}, "sites": [["Pd", "1a", 0, 0, 0], ["Au", "3j", 0.5009, 0.4991, 0], ["Au", "3k", 0.8353, 0.1647, 0.5], ["In", "1d", "1/3", "2/3", 0.5]], "relaxed_in": "r²SCAN", "starting_structure": "a calculated one from the Alexandria database"}, "ground_state": {"method": "r²SCAN", "program": "our DFT code", "energy_above_hull_meV_per_atom": 40, "magnetic_order": "none"}, "notes_on_the_results": {"notes": ["The remaining notes are on the crystal's structure and ground state.", "Another structure of this formula, one from Alexandria in space group Amm2, lies 19 meV per atom below the crystal."]}, "run_times": {"this_property": ["Our DFT code, r²SCAN single point with Bader charges (8 atoms, 891 k-points): 54 s on 4 vCPUs (Intel Xeon)."]}}